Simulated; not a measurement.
{"formula": "C11H19ClNNbOSi", "space_group": "P-1", "property": "refractive index and optical absorption", "method": {"name": "r²SCAN+rVV10 by independent particles, moved to HSE06's gap, without excitons, local fields, phonons or spin–orbit coupling", "program": "dft", "known_error": "In our tests on three crystals of molecules or rare-gas atoms the refractive index was 6 to 9% too high, partly because their relaxed cells are denser than the measured ones."}, "notes": ["The onsets rest on HSE06's gap, which is too narrow in such crystals, and leave out excitons, which lower a real edge and so take back much of that error, or reverse it. In our two tests, that gap lay 0.3 and 0.4 eV above the measured edge of absorption.", "Coordinates of k are in the reciprocal axes of the conventional cell.", "The remaining notes are on the crystal's structure and ground state.", "In a crystal of molecules, the gap in r²SCAN+rVV10 was typically 35 to 45% narrower than by G₀W₀ in our tests."], "caution": "Some of these results are doubtful; see the notes after them.", "values": {"refractive_index_at_long_wavelengths": 1.74, "electronic_permittivity": 3.03, "refractive_index_at_589_nm": 1.78, "refractive_index_at_589_nm_by_polarisation": {"at 51° from b": 1.71, "at 40° from a": 1.74, "at 40° from b": 1.88}, "birefringence_at_long_wavelengths": 0.149, "birefringence_at_589_nm": 0.169, "abbe_number": 29, "onset_of_direct_absorption_at_1_per_μm_eV": 4.15, "onset_above_band_gap_eV": 0.01, "onset_of_direct_absorption_at_10_per_μm_eV": 4.94, "direct_absorption_at_589_nm_per_μm": 0, "efficiency_of_an_ideal_solar_cell_0.5_μm_thick_by_direct_absorption_percent": 0.0}, "structure": {"cell": {"a": 7.224, "b": 8.712, "c": 11.519, "alpha": 77.77, "beta": 80.74, "gamma": 82.35}, "sites": [["N", "2i", 0.1602, 0.2509, 0.2121], ["H", "2i", 0.0263, 0.9804, 0.6029], ["H", "2i", 0.06, 0.1349, 0.039], ["H", "2i", 0.0719, -0.0157, 0.168], ["H", "2i", 0.1039, 0.6091, 0.0248], ["H", "2i", 0.189, 0.2741, 0.8326], ["H", "2i", 0.2282, 0.9778, 0.6702], ["H", "2i", 0.2415, 0.9765, 0.0397], ["H", "2i", 0.2508, 0.9834, 0.5147], ["H", "2i", 0.285, 0.5982, 0.3682], ["H", "2i", 0.3133, 0.3401, 0.9878], ["H", "2i", 0.3221, 0.9611, 0.2959], ["H", "2i", 0.3711, 0.4407, 0.546], ["H", "2i", 0.3979, 0.5317, 0.1502], ["H", "2i", 0.4492, 0.2538, 0.6257], ["H", "2i", 0.4681, 0.2874, 0.4675], ["H", "2i", 0.5023, 0.3043, 0.0743], ["H", "2i", 0.4823, 0.174, 0.9798], ["H", "2i", 0.4881, 0.1028, 0.266], ["H", "2i", 0.5069, 0.9597, 0.1744], ["Nb", "2i", 0.0291, 0.4022, 0.2794], ["Si", "2i", 0.1411, 0.2465, 0.5648], ["C", "2i", 0.0076, 0.6866, 0.3036], ["C", "2i", 0.0491, 0.3127, 0.809], ["C", "2i", 0.1042, 0.6243, 0.1156], ["C", "2i", 0.1558, 0.0556, 0.0941], ["C", "2i", 0.1623, 0.0275, 0.5895], ["C", "2i", 0.1996, 0.62, 0.2963], ["C", "2i", 0.2595, 0.5834, 0.1812], ["C", "2i", 0.2815, 0.1489, 0.1427], ["C", "2i", 0.3791, 0.3141, 0.5486], ["C", "2i", 0.402, 0.2482, 0.0398], ["C", "2i", 0.4079, 0.0359, 0.2251], ["O", "2i", 0.0338, 0.3292, 0.4481], ["Cl", "2i", 0.2816, 0.6175, 0.7587]], "relaxed_in": "r²SCAN+rVV10", "starting_structure": "a measured one from the Crystallography Open Database"}, "ground_state": {"method": "r²SCAN+rVV10", "program": "dft", "energy_above_hull_meV_per_atom": 133, "magnetic_order": "none"}, "notes_on_the_results": {"notes": ["Every transition is moved up by 0.91 eV, which makes the least direct gap 4.15 eV, as in HSE06. That is also its band gap, to within 0.02 eV.", "The transition across r²SCAN+rVV10's least direct gap, at a point near k = (0.08, 0.52, 0.14), is weak: its Kane energy 2|p|²/m is 0.09 eV, as a mean over polarisations. The first transition at that point whose mean Kane energy is 1 eV or more lies 1.22 eV higher.", "Some polarisation reaches 1 per μm at 4.15 eV, but from 4.44 to 4.62 eV none does, and only at 5.25 eV do they all. The first polarisation lies at 15° from b and the last at 34° from b, 48° apart. In between, the strongest absorption falls back to 0.00 per μm, at 4.53 eV.", "Up to 11 eV, the mean ε₂, smoothed by 0.1 eV, has 6 peaks, of which the lowest in energy and the most prominent are 0.46 at 4.3 eV, 3.3 at 5.7 eV, 3.1 at 6.5 eV and 2.7 at 8.1 eV.", "A weaker band lies below the main absorption, and the onset at 1 per μm may be either's.", "The remaining notes are on the crystal's structure and ground state.", "Its volume ends 7% smaller than in the measured structure from which it began. The calculation leaves out thermal and zero-point expansion."]}, "run_times": {"this_property": ["HSE06 single point with band energies (70 atoms, 12 k-points, bands at 7 k-points): 49 s on 32 vCPUs (Intel Xeon).", "r²SCAN+rVV10 single point with independent-particle optics (70 atoms, 32 k-points, 277 bands, k·p interpolation between the k-points): 44 s on 16 vCPUs (AMD EPYC).", "r²SCAN+rVV10 single point with independent-particle optics (70 atoms, 32 k-points, 1 k-point for the optics, 108 empty bands): 43 s on 16 vCPUs (AMD EPYC).", "Together these used 49 vCPU-minutes."]}}